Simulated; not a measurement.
{"formula": "Co5Zn", "space_group": "P-62m", "property": "orbital make-up of the electronic states", "method": {"name": "r²SCAN, with Löwdin's projections of the states", "program": "our DFT code", "known_error": "In our tests on 61 crystals, our DFT code and VASP agreed within 0.05 eV on a centre and 1 point on a share nine times in ten, but another choice of orbitals often changes a share by 10 to 60% of itself, and typically moves a centre by 0.1 eV, or by 0.3 for an early metal's d and 0.7 for a metal's p."}, "notes": ["Our DFT code projects the states on free atoms' orbitals, made orthogonal by Löwdin's method, and our own script averages over energy, so counts and shares are approximate.", "A shell's centre is the mean energy of the middle 80% of its filled states, over all its element's atoms, and its marks are the means around their 10% and 90% points. Its count includes its share of the bonds, so a formally empty shell has one too.", "In our tests against measurement (in arXiv:1505.05245 and arXiv:2007.11150), r²SCAN put the d states of Zn and Cd 1.6 to 3.2 eV too high.", "Energies are from the Fermi level, and states are counted down to −12 eV, or −17 for Zn 3d. A shell may have gaps between its marks, so its centre is a mean and needn't be a level. Weight in a distant band can pull a mark far out, and the centre too.", "Densities of states are of both spins, and are converged to about 5%, except beside narrow peaks and in dips. Those at the Fermi level are averaged over about 0.1 eV, so beside a steep edge they take in its tail.", "The rest of the states lies in shells that aren't named, such as most elements' outer s, or in no orbital, as between the atoms. Most metals' empty p shells aren't projected on, so their neighbours' counts and shares take in part of that weight.", "The remaining notes are on the crystal's structure and ground state.", "r²SCAN puts the magnetic metals Cr, Fe and Co too low in energy beside many of their compounds, so one that has been made can seem unstable, most of all where that element is among its competing phases.", "r²SCAN can give a metal moments that are too large, or that the real one lacks, and can choose the wrong order."], "structure": {"cell": {"a": 4.32, "c": 4.091}, "sites": [["Co", "2c", "1/3", "2/3", 0], ["Co", "3g", 0.3375, 0, 0.5], ["Zn", "1a", 0, 0, 0]], "relaxed_in": "r²SCAN", "starting_structure": "a calculated one from the Alexandria database"}, "values": {"filled_shells": {"Co 3d": {"electrons_per_atom": 7.8, "centre_eV": -2.72, "lower_mark_eV": -4.7, "upper_mark_eV": -0.8}, "Zn 3d": {"electrons_per_atom": 9.9, "centre_eV": -7.75, "lower_mark_eV": -7.9, "upper_mark_eV": -7.0}}, "states_at_the_fermi_level_per_eV_per_atom": 0.61, "mean_states_per_eV_per_atom_in_ranges_from_the_fermi_level": {"−1.5 to 0 eV": 0.94, "−0.3 to 0 eV": 0.74, "0 to 0.3 eV": 0.53, "0 to 1.5 eV": 1.02}, "shares_at_the_fermi_level_percent": {"Co 3d": 81, "Zn 3d": 1, "the rest": 18}, "states_at_the_fermi_level_per_eV_per_atom_of_its_element": {"Co 3d": 0.6, "Zn 3d": 0.022}}, "ground_state": {"method": "r²SCAN", "program": "our DFT code", "energy_above_hull_meV_per_atom": 63, "magnetic_order": "ferromagnetic"}, "notes_on_the_results": {"notes": ["Within 1.5 eV of the Fermi level the density of states, per eV and atom and averaged over about 0.1 eV, is highest (1.97) at +0.95 eV. It stays above half of that from +0.38 to +1.18 eV. Within 1.5 eV of the Fermi level it is lowest (0.46) at the upper end of that range."]}, "run_times": {"this_property": ["Our DFT code, r²SCAN single point with density of states (6 atoms, 900 k-points, 5,184-point k-mesh for the density of states, spin-polarised): 36 s on 16 vCPUs (AMD EPYC)."]}}